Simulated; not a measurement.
{"formula": "AgScSeS", "space_group": "R3m", "property": "electric field gradients and quadrupole couplings", "method": {"name": "r²SCAN", "program": "dft", "known_error": "In our tests on 74 crystals, 83 quadrupole couplings of various elements lay typically 10% from the measured ones, and within 25% four times in five, though small ones can be far off."}, "notes": ["The gradients are for atoms at rest. Vzz is the tensor's principal value of largest size. A coupling is the size of eQVzz/h, for the isotope's tabulated quadrupole moment Q (Stone, IAEA, INDC(NDS)-0833, 2021).", "The remaining notes are on the crystal's structure and ground state.", "r²SCAN puts Cu's and Ag's filled d levels too high, so such a compound's gap is typically 0.6 to 1.1 eV too narrow, and can close."], "values": {"sites": {"Ag": {"Vzz_1e21_V_per_m2": -8.86, "asymmetry": 0.0}, "Sc": {"Vzz_1e21_V_per_m2": 0.51, "asymmetry": 0.0, "Vzz_axis": "along c", "isotope": "45Sc", "quadrupole_coupling_size_MHz": 2.7, "highest_NQR_line_MHz": 0.579}, "Se": {"Vzz_1e21_V_per_m2": 2.01, "asymmetry": 0.0}, "S": {"Vzz_1e21_V_per_m2": 4.09, "asymmetry": 0.0, "isotope": "33S", "quadrupole_coupling_size_MHz": 6.86, "highest_NQR_line_MHz": 3.43}}}, "structure": {"cell": {"a": 3.856, "c": 20.85}, "sites": [["Ag", "3a", 0, 0, 0], ["Sc", "3a", 0, 0, 0.1557], ["Se", "3a", 0, 0, 0.4111], ["S", "3a", 0, 0, 0.8835]], "relaxed_in": "r²SCAN", "starting_structure": "a calculated one, made by putting other elements into a structure from the Materials Project or the Crystallography Open Database and relaxing it with the learned potential PET-OMat"}, "ground_state": {"method": "r²SCAN", "program": "dft", "energy_above_hull_meV_per_atom": 16, "magnetic_order": "none"}, "run_times": {"this_property": ["r²SCAN single point with electric field gradients (4 atoms, 500 k-points): 8 s on 4 vCPUs (AMD EPYC)."]}}